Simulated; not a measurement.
{"property": "XPS core-level shifts at a defect", "host": "tetragonal SrTiO₃", "formula": "SrTiO3", "space_group": "I4/mcm", "defect": "La on a site of Sr next to a vacancy of Ti", "symbol": "La_Sr–v_Ti(-3)", "charge": -3, "series": ["Core-level shifts of the host's atoms around a guest on a site of Sr next to a vacancy of Ti in tetragonal SrTiO₃"], "method": "Every value is calculated by DFT, and not measured, in the plane-wave PAW program VASP 6.6.1. The cell has 130 sites, on a lattice from r²SCAN in our DFT code, with one mean-value k-point, a cutoff of 410 eV and the PAW files La, O, Sr_sv and Ti_sv. The start is the lowest state of this charge in an earlier search of many sites, shapes and spins, in r²SCAN and HSE06. Its relaxation is in the meta-GGA r²SCAN, as a closed shell. That state's bonds, charges and core levels are used to choose at most three atoms, within 5.5 Å of the defect. On that structure, r²SCAN, the screened hybrid HSE06 and the GGA PBEsol give each one's binding energy as the difference of two total energies (ΔSCF), without and with a whole core hole. Its electron leaves the cell, the valence electrons relax, and the atoms and the other core electrons are held. The hole has no spin, and there is no spin–orbit coupling. Such an energy holds a constant of the PAW file, so only its shift is given, from a reference in the same supercell. Our own code aligns each cell with the perfect one by its far atoms' core levels, and takes out the potential of a charged defect's images, as Kumagai and Oba's point charges (Phys. Rev. B 89, 195205) in the crystal's calculated static permittivity. Bader charges are from critic2, with the smooth valence density summed in the whole density's basins, so they can differ from all-electron ones. The warm-ups start from neutral atoms' density, which in a charged cell draws a harmless warning from VASP's mixer (BRMIX).", "definitions": "A positive shift is to a higher binding energy. It's that between two peaks of one sample, with one Fermi level, in the limit of few defects. A defect that moves the Fermi level also moves all the peaks together, which isn't counted. A charged defect's own potential is counted, with no screening by free carriers or by a nearby defect of the other sign. The initial-state part is from the Kohn–Sham core level in the ground state, and the screening part is the rest, which is negative where the electrons screen the hole better than at the reference. The final state is the one that an SCF with a closed shell reached, and there are no satellites, widths or intensities. Few atoms lie beside a dilute defect, so a shift doesn't show that its peak could be seen. A small v is a vacancy.", "lab_check": "This method missed its lab check, whose mark was a mean miss of 25%. On 36 shifts of a host's atom with one or two known bonds changed, r²SCAN's mean miss was 0.63 eV, or 56% of the measured shifts' mean size (59% in HSE06 and 52% in PBEsol). Of the 34 that were measured at 0.3 eV or more, it gave 33 the right sign and 1 almost no shift, but it gave the smaller shift of Si–H in silicon the wrong sign. All are lines of O, C, Si, Ge or As, so no metal's line was checked, and none was measured at a lone defect in a bulk crystal. They are of the same bond at a surface, at an interface or in a film, where its strain, screening and charge differ. Our shift was too large in 13 of the 14 where our defect was charged (mostly O–H), and too small in 15 of the 22 where it was neutral. On 6 shifts between two forms of a guest, mostly in heavily doped or implanted samples, r²SCAN's mean miss was 2.55 eV (89%), with every sign right. Most of that miss is from two shifts in SiO₂ between forms of opposite charge, which it made about 2.5 times too large.", "known_error": "In our tests in r²SCAN, a cell about twice as large moved 35 shifts at 16 charged defects by a mean 0.02 eV (1.5% of their mean size) and at most 0.08, and 12 shifts at 6 neutral ones by a mean 0.04 eV (6%) and at most 0.15, at a deep defect in silicon. A cutoff of 600 eV with harder PAW files for the light elements moved 20 shifts by a mean 0.01 eV (0.7%). Like atoms' core levels in the perfect cells differ by up to 0.04 eV, and mostly by under 0.01, so a shift of under 0.1 eV means little. Searching 61 defects again, with three times the random moves, found a lower state at 7 of their 183 stable charges (4%).", "notes": ["A list of an atom's neighbours stops at twelve or fourteen, and may skip mere contacts, so more atoms can lie within its range of lengths.", "La's own line isn't given, as charge that falls into its 4f shell splits that line."], "lines": [{"line": "O 1s", "atom": "O3", "which": "the O whose bonds the defect changes most, or one of several such, which is on or near a site of its own, 2.1 Å from the nearest part of the defect", "neighbours_in_r²SCAN": "1 Ti at 1.80 Å, 1 La at 2.51 Å and 3 Sr at 2.52 to 2.84 Å", "Bader_charge_in_r²SCAN_e": -1.22, "against": "the line of O on the same kind of site in the perfect crystal", "shift_eV": {"r²SCAN": -0.47, "HSE06": -0.5, "PBEsol": -0.41}, "shift_from_the_mean_line_of_all_its_sites_eV": {"r²SCAN": -0.47, "HSE06": -0.5, "PBEsol": -0.42}, "agreement_between_methods": "The three methods agree on the sign. They span 0.09 eV, or 20% of their mean size.", "parts_in_r²SCAN_eV": {"initial_state": -0.47, "screening": 0.0}, "alignment_and_images_included_in_r²SCAN_eV": -0.01, "reference_sites_in_r²SCAN": [{"is_this_atom's": true, "share": 0.67, "neighbours": "2 Ti at 1.96 Å and 4 Sr at 2.67 to 2.85 Å", "Bader_charge_e": -1.31, "shift_from_the_mean_eV": 0.0}, {"share": 0.33, "neighbours": "2 Ti at 1.96 Å and 4 Sr at 2.76 Å", "Bader_charge_e": -1.31, "shift_from_the_mean_eV": 0.01}]}, {"line": "Sr 3d", "atom": "Sr17", "which": "the Sr whose bonds the defect changes most, or one of several such, which is on or near a site of its own, 3.2 Å from the nearest part of the defect", "neighbours_in_r²SCAN": "12 O at 2.52 to 3.05 Å", "Bader_charge_in_r²SCAN_e": 1.62, "against": "the line of Sr in the perfect crystal", "shift_eV": {"r²SCAN": 0.07, "HSE06": 0.07, "PBEsol": 0.09}, "agreement_between_methods": "The three methods agree that it's within 0.1 eV of zero. They span 0.02 eV.", "parts_in_r²SCAN_eV": {"initial_state": 0.08, "screening": -0.01}, "alignment_and_images_included_in_r²SCAN_eV": -0.01, "reference_sites_in_r²SCAN": [{"neighbours": "12 O at 2.67 to 2.85 Å", "Bader_charge_e": 1.63}]}, {"line": "Ti 2p", "atom": "Ti22", "which": "of the Ti at and around the defect, the one with the largest initial-state shift, which is on or near a site of its own, 3.9 Å from the nearest part of the defect", "neighbours_in_r²SCAN": "6 O at 1.78 to 2.05 Å", "Bader_charge_in_r²SCAN_e": 2.24, "against": "the line of Ti in the perfect crystal", "shift_eV": {"r²SCAN": -0.43, "HSE06": -0.52, "PBEsol": -0.38}, "agreement_between_methods": "The three methods agree on the sign. They span 0.14 eV, or 32% of their mean size.", "parts_in_r²SCAN_eV": {"initial_state": -0.64, "screening": 0.21}, "alignment_and_images_included_in_r²SCAN_eV": -0.01, "reference_sites_in_r²SCAN": [{"neighbours": "6 O at 1.96 Å", "Bader_charge_e": 2.29}]}], "structure_in_r²SCAN": {"shape": "One La lies on a 12-fold site of Sr, with 12 O at 2.43 to 3.06 Å. A 6-fold site of Ti is empty, 3.09 Å from the La.", "largest_force_eV_per_Å": 0.03, "triplet_above_the_closed_shell_at_this_structure_and_k_point_eV": 2.76, "nearest_and_most_shifted_atoms": {"columns": "atom, x, y and z (Å from the defect's middle), Bader charge (e), and initial-state shift (eV; O 1s, Sr 3d and Ti 2p) from its own site in the perfect crystal, or for one of the defect's own atoms from its reference", "rows": ["La1 1.265 -0.006 -0.891 +2.15 –", "O2 -2.810 -1.406 0.806 -1.22 -0.54", "O3 0.149 -1.540 0.754 -1.22 -0.47", "O4 -2.625 1.607 0.933 -1.22 -0.54", "O5 -1.230 -0.094 2.992 -1.22 -0.56", "O6 -1.171 0.159 -1.211 -1.23 -0.44", "O7 0.372 1.346 0.922 -1.22 -0.41", "O8 2.765 -1.212 0.777 -1.33 +0.04", "O9 0.297 -1.224 -2.910 -1.33 +0.04", "O10 1.510 2.605 -1.104 -1.32 +0.04", "O11 1.563 -2.870 -1.067 -1.33 -0.11", "O12 2.776 1.277 -3.117 -1.31 +0.04", "O13 4.251 0.153 -1.069 -1.31 +0.01", "O14 3.048 1.553 0.949 -1.32 -0.10", "O15 0.049 1.507 -3.188 -1.31 -0.03", "O16 3.018 -1.476 -2.921 -1.31 -0.01", "Sr17 -1.269 -2.605 2.730 +1.62 +0.08", "Ti18 1.469 -2.759 0.903 +2.25 -0.53", "Ti19 -1.287 0.011 -3.008 +2.25 -0.51", "Ti20 -3.991 2.744 0.913 +2.24 -0.62", "Ti21 -4.011 -2.718 0.891 +2.24 -0.62", "Ti22 -1.258 0.011 4.769 +2.24 -0.64"]}, "primitive_cell_Å": ["-5.5178 0.0000 0.0000", "0.0000 -5.5178 0.0000", "2.7589 2.7589 3.9129"], "supercell_matrix": [[-2, 1, 0], [-1, -1, 1], [2, 1, 3]], "nearest_image_Å": 12.3}, "run_times": ["r²SCAN relaxation in VASP, with core levels and a triplet's single point (129 atoms): 1,485 s on 16 vCPUs (AMD EPYC).", "r²SCAN relaxation of the perfect cell in VASP, with core levels and Bader charges (130 atoms): 259 s on 16 vCPUs (AMD EPYC).", "r²SCAN single point in VASP, and its Bader charges in critic2, 2 runs (129 to 130 atoms): 295 to 336 s each on 16 vCPUs (AMD EPYC).", "r²SCAN single points without a core hole and with each, in VASP, from a semilocal warm-up, 4 runs (129 to 130 atoms): 279 to 1,355 s each on 16 vCPUs (AMD EPYC).", "HSE06 single point without a core hole, in VASP, from a semilocal warm-up, 2 runs (129 to 130 atoms): 1,361 to 2,745 s each on 16 vCPUs (AMD EPYC).", "HSE06 single point with a core hole, in VASP, from a semilocal warm-up, 7 runs (129 to 130 atoms): 908 to 1,790 s each on 16 vCPUs (AMD EPYC).", "PBEsol single points without a core hole and with each, in VASP, from a semilocal warm-up, 4 runs (129 to 130 atoms): 173 to 424 s each on 16 vCPUs (AMD EPYC).", "PBEsol single point without a core hole, in VASP, from a semilocal warm-up (130 atoms): 203 s on 16 vCPUs (AMD EPYC)."]}